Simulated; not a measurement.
{"formula": "Ca2ZnSnF8", "space_group": "P2/m", "property": "electronic permittivity and Born charges", "method": {"name": "HSE06 perturbation theory, with the ions held, on the structure from r²SCAN", "program": "dft", "known_error": "In our tests of HSE06 on 19 crystals without moments, the electronic permittivity was typically 2% from the measured one, and at worst 35% too low."}, "notes": ["The indices and the reflectance, at normal incidence, hold well below the gap and above the vibrations, and the polarisability is by Clausius and Mossotti's relation. A single permittivity is a mean over directions, and the single index and the reflectance follow from the mean electronic permittivity. The principal indices are listed lowest first, and the birefringence is their spread.", "Tensors have x along a and y in the plane of a and b, and a Born tensor is that of the atom at its site's listed position, with a row for each direction of the field. An element's sites are numbered in the structure's order.", "The values leave out spin–orbit coupling.", "The remaining notes are on the crystal's structure and ground state.", "The gap of a halide in r²SCAN is typically 25 to 35% too narrow, by our tests."], "caution": "Some of these results are doubtful; see the notes after them.", "values": {"electronic_permittivity": 2.57, "refractive_index": 1.6, "principal_refractive_indices": [1.585, 1.61, 1.615], "birefringence": 0.03, "reflectance_below_the_gap": 0.054, "electronic_polarisability_Å3_per_formula_unit": 13.3, "electronic_permittivity_tensor": [[2.58, 0, 0.02], [0, 2.61, 0], [0.02, 0, 2.52]], "born_charges_e": [{"site": "Ca", "mean": 2.45, "tensor": [[2.31, 0, 0.02], [0, 2.39, 0], [-0.03, 0, 2.65]]}, {"site": "Zn", "mean": 2.38, "tensor": [[2.21, 0, 0.15], [0, 2.8, 0], [0.21, 0, 2.15]]}, {"site": "Sn", "mean": 3.24, "tensor": [[3.7, 0, 0.09], [0, 3.24, 0], [0.1, 0, 2.77]]}, {"site": "F1", "mean": -1.21, "tensor": [[-1.14, 0, -0.2], [0, -1.29, 0], [-0.16, 0, -1.19]]}, {"site": "F2", "mean": -1.44, "tensor": [[-2.03, 0, -0.19], [0, -0.87, 0], [-0.15, 0, -1.42]]}, {"site": "F3", "mean": -1.31, "tensor": [[-1.05, -0.03, 0.12], [-0.06, -1.62, 0.19], [0.09, 0.26, -1.25]]}]}, "structure": {"cell": {"a": 3.99, "b": 7.558, "c": 5.386, "beta": 95.33}, "sites": [["Ca", "2i", 0, 0.2359, 0], ["Zn", "1g", 0.5, 0, 0.5], ["Sn", "1h", 0.5, 0.5, 0.5], ["F", "2m", 0.0674, 0, 0.2678], ["F", "2n", 0.0079, 0.5, 0.7663], ["F", "4o", 0.4597, 0.2233, 0.7468]], "relaxed_in": "r²SCAN", "starting_structure": "a calculated one from the Alexandria database"}, "ground_state": {"method": "r²SCAN", "program": "dft", "energy_above_hull_meV_per_atom": 101, "magnetic_order": "none"}, "notes_on_the_results": {"notes": ["The structure's stability wasn't tested in HSE06. In r²SCAN a vibration at Γ is imaginary, at 66i cm⁻¹."]}, "run_times": {"this_property": ["HSE06 single point (12 atoms, 16 k-points): 5 s on 16 vCPUs (AMD EPYC).", "HSE06 DFPT permittivity and Born charges with their ground state (12 atoms, 16 k-points, further k-points of its own for the field's response): 20 s on 16 vCPUs (AMD EPYC).", "Together these used 6.7 vCPU-minutes."]}}